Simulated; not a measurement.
{"formula": "U2N3", "space_group": "Ia-3", "property": "band gap", "method": {"name": "HSE06, without phonons or spin–orbit coupling", "program": "dft", "known_error": "We have no test on such magnets, and in our tests on four magnetic dioxides of actinides HSE06 missed the measured gap by 0.3 eV on average."}, "notes": ["The least direct gap is taken within one spin.", "HSE06's band edges were sought on its k-mesh, at points where the ground state's bands lie at or near their edges, and where its own levels pointed to a narrower gap. So a place that symmetry doesn't fix is usually taken from those bands, and is only rough.", "HSE06 with spin–orbit coupling isn't set up here for magnets.", "Spin–orbit coupling, which is left out, splits a partly filled f shell, and may change this gap markedly.", "Coordinates of k are in the reciprocal axes of the conventional cell.", "The remaining notes are on the crystal's structure and ground state.", "A partly filled 5f shell has several states in r²SCAN, and a calculation can end in one that is up to 0.1 eV per atom above the lowest, with another gap and another ranking of the magnetic orders. In our tests, r²SCAN's volumes for metals with moments on uranium ran from 4% too small to 7% too large. In our tests against measurement, r²SCAN bound U₂N₃ too strongly, by 0.12 to 0.15 eV per atom, though it had UN's formation energy right.", "DFT can miss strong correlation in the 5f bands of uranium, so the real states at the Fermi level may be quite different.", "r²SCAN can give a metal moments that are too large, or that the real one lacks, and can choose the wrong order."], "caution": "Some of these results are doubtful; see the notes after them.", "structure": {"cell": {"a": 10.723}, "sites": [["U", "8a", 0, 0, 0], ["U", "24d", 0.2722, 0, 0.25], ["N", "48e", 0.1026, 0.1337, 0.6302]], "relaxed_in": "r²SCAN", "starting_structure": "a measured one from the Crystallography Open Database"}, "values": {"band_gap_eV": 0.39, "gap_type": "indirect", "valence_top_at": "H", "conduction_bottom_at": "near k = (0.44, 0, 0)", "least_direct_gap_eV": 0.45, "least_direct_gap_at": "near k = (0.76, 0, 0)", "band_gap_with_spin_orbit_eV": null}, "ground_state": {"method": "r²SCAN", "program": "dft", "energy_above_hull_meV_per_atom": 0, "band_gap_eV": 0.0, "band_gap_with_spin_orbit_eV": 0.0, "magnetic_order": "ferromagnetic"}, "notes_on_the_results": {"notes": ["Both edges belong to the majority spin.", "HSE06's state is the lower of two that were found with the d or f orbitals filled differently, by 41 meV per atom.", "The remaining notes are on the crystal's structure and ground state.", "The ground state's moments on uranium are the spins alone, without the orbital moments that spin–orbit coupling brings. The real moments on uranium, and their order, may be quite different, and in many such metals they vanish."]}, "run_times": {"this_property": ["HSE06 single point with band energies, 5 runs (40 atoms, 3×3×3 k-mesh, spin-polarised): from 18 min (bands at 7 k-points) to 59 min (bands at 19 k-points) on 32 vCPUs (AMD EPYC), summing to 3.5 h.", "PBEsol+U single point, 2 runs (40 atoms, 2×2×2 k-mesh, spin-polarised): 90 s to 13 min each on 4 vCPUs (AMD EPYC).", "PBEsol+U search for the lowest filling of the orbitals (40 atoms, 2×2×2 k-mesh, spin-polarised, light settings): 10 min on 16 vCPUs (AMD EPYC).", "Together these used 114 vCPU-hours."]}}